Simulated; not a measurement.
{"formula": "CsAu(NH3)", "space_group": "C2/c", "property": "Bader charges", "method": {"name": "r²SCAN, with Bader's analysis of the density", "program": "our DFT code", "known_error": "In our tests on over 100 crystals, our DFT code's and VASP's mean charges of an element differed by 0.01 e in the median, and by about 0.3 e at most, in perchlorates, where our DFT code's match a calculation with all the electrons."}, "notes": ["A Bader charge is not an oxidation state: in a salt it's usually smaller, and in an alloy it also counts how the atoms share the space.", "Our own script averages the atoms' charges, and gives any maximum of the density on a bond between two like atoms of a non-metal or metalloid to those atoms.", "The values leave out spin–orbit coupling."], "values": {"mean_charges_e": {"Cs": 0.79, "Au": -0.72, "N": -1.2, "H": 0.38}, "mean_basin_volumes_Å3": {"Cs": 36.9, "Au": 39.1, "N": 18.9, "H": 4.2}}, "structure": {"cell": {"a": 7.623, "b": 7.007, "c": 16.654, "beta": 103.5}, "sites": [["Cs", "8f", 0.0717, 0.1258, 0.3949], ["Au", "8f", 0.102, 0.3753, 0.951], ["N", "8f", 0.2222, 0.519, 0.2489], ["H", "8f", 0.1695, 0.4542, 0.7991], ["H", "8f", 0.2466, 0.376, 0.2493], ["H", "8f", 0.1207, 0.4554, 0.6975]], "relaxed_in": "r²SCAN", "starting_structure": "a measured one from the Crystallography Open Database"}, "ground_state": {"method": "r²SCAN", "program": "our DFT code", "energy_above_hull_meV_per_atom": 12, "magnetic_order": "none"}, "notes_on_the_results": {"notes": ["The remaining notes are on the crystal's structure and ground state.", "At its size, the gap in r²SCAN is typically 20 to 40% too narrow, by our tests, and can be under half the real one."]}, "run_times": {"this_property": ["Our DFT code, r²SCAN single point with Bader charges (24 atoms, 98 k-points): 12 s on 16 vCPUs (AMD EPYC)."]}}